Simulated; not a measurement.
{"formula": "Pd8GeSb2", "space_group": "C2/m", "property": "Bader charges", "method": {"name": "r²SCAN, with Bader's analysis of the density", "program": "our DFT code", "known_error": "In our tests on over 100 crystals, our DFT code's and VASP's mean charges of an element differed by 0.01 e in the median, and by about 0.3 e at most, in perchlorates, where our DFT code's match a calculation with all the electrons."}, "notes": ["Sites are numbered by element in the order of the structure's list, and are given only where an element's atoms differ by 0.05 e or more.", "A Bader charge is not an oxidation state: in a salt it's usually smaller, and in an alloy it also counts how the atoms share the space.", "Our own script averages the atoms' charges, and gives any maximum of the density on a bond between two like atoms of a non-metal or metalloid to those atoms.", "Electrons between the atoms, as in an electride, count as an atom's unless the density has a maximum there.", "The values leave out spin–orbit coupling."], "structure": {"cell": {"a": 14.406, "b": 4.286, "c": 6.312, "beta": 112.32}, "sites": [["Pd", "4i", 0.09, 0, 0.4298], ["Pd", "4i", 0.1636, 0, 0.9395], ["Pd", "4i", 0.3104, 0, 0.7307], ["Pd", "4i", 0.4758, 0, 0.1957], ["Ge", "2a", 0, 0, 0], ["Sb", "4i", 0.3236, 0, 0.3257]], "relaxed_in": "r²SCAN", "starting_structure": "a calculated one from the Alexandria database"}, "values": {"mean_charges_e": {"Pd": -0.22, "Ge": 0.5, "Sb": 0.61}, "charges_of_unlike_sites_e": {"Pd1": -0.23, "Pd2": -0.25, "Pd3": -0.16, "Pd4": -0.23}, "mean_basin_volumes_Å3": {"Pd": 16.6, "Ge": 12.9, "Sb": 17.1}}, "ground_state": {"method": "r²SCAN", "program": "our DFT code", "energy_above_hull_meV_per_atom": 31, "magnetic_order": "none"}, "run_times": {"this_property": ["Our DFT code, r²SCAN single point with Bader charges (11 atoms, 512 k-points): 22 s on 16 vCPUs (AMD EPYC)."]}}